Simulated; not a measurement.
{"formula": "Li4InAsO6", "space_group": "C2", "property": "point defect", "of": {"defect": "Mo on As's site"}, "method": {"name": "HSE06 supercell at one k-point, with the atoms held where r²SCAN left them after a search in PBEsol, and corrected for its size", "program": "VASP 6.6.1, with our DFT code for the band gap and the permittivities, and pydefect 0.10.1 for the correction"}, "notes": ["Charges from +1 to −3 were calculated, in a supercell of 96 atoms whose images lie 10.2 Å apart. There, at one mean-value k-point, away from Γ, VASP relaxed 23 defect structures with PBEsol, and then, with r²SCAN, the best at each charge that the defect held. A relaxation stops, often at its first step in the second functional, once it is predicted to gain under 4 meV more in the first or 8 meV in the second, and that gain is counted. One that runs out of steps may have up to 50 meV left. The size correction (after Kumagai and Oba) uses a static permittivity of 12.1 to 18.3 by axis.", "VASP then ran HSE06 on five of the defect's structures and on the perfect cell, with the atoms held. Those are the states that were stable in r²SCAN or might become so, with any other spin that lay lowest in PBEsol but that neither of the two could hold, and the hybrid hasn't tested any other charge. The valence-band top is the perfect cell's highest level, moved by r²SCAN's step from its k-point to the true top, and the gap of 4.9 eV is HSE06's by our DFT code.", "Each charge's spin was chosen at a k-point that splits degenerate levels, and in PBEsol unless another came close there, so a higher one may be the true one. Only the nearest neighbours are listed, so longer bonds may be left out.", "The remaining notes are on the crystal's structure and ground state.", "The gap in r²SCAN is typically 20 to 30% too narrow, by our tests."], "caution": "Some of these results are doubtful; see the notes after them.", "structure": {"cell": {"a": 5.172, "b": 9.079, "c": 5.083, "beta": 109.05}, "sites": [["Li", "2a", 0, 0, 0], ["Li", "2a", 0, 0.2927, 0], ["Li", "2a", 0, 0.6666, 0], ["Li", "2b", 0, 0.819, 0.5], ["In", "2b", 0, 0.4836, 0.5], ["As", "2b", 0, 0.152, 0.5], ["O", "4c", 0.218, 0.0094, 0.729], ["O", "4c", 0.2222, 0.1524, 0.2791], ["O", "4c", 0.2166, 0.2977, 0.7289]], "relaxed_in": "r²SCAN", "starting_structure": "a calculated one from the Open Quantum Materials Database"}, "values": {"host_band_gap_eV": 4.89, "stable_charges": null, "transition_levels": [{"charges": "+1/0", "above_valence_band_eV": 2.61, "below_conduction_band_eV": 2.28}, {"charges": "0/-1", "above_valence_band_eV": 3.45, "below_conduction_band_eV": 1.44}, {"charges": "-1/-2", "above_valence_band_eV": 4.36, "below_conduction_band_eV": 0.54}, {"charges": "-2/-3", "above_valence_band_eV": null, "below_conduction_band_eV": null}]}, "ground_state": {"method": "r²SCAN", "program": "our DFT code", "energy_above_hull_meV_per_atom": 89, "magnetic_order": "none"}, "notes_on_the_results": {"notes": ["The study in r²SCAN has these doubts. At a charge of −3, but for the move of the conduction-band bottom to HSE06's, electrons are bound hardly more deeply than in the perfect crystal, if at all, and may lie on the host. So that charge isn't counted. Whether a charge more negative than −1 is stable isn't known, since that turns on an energy that this method can't give. The hybrid ran only on its structures, so a level beside a charge of −3 isn't settled here either.", "As the Fermi level rises through the gap, the defect's charge seems to go from +1 to 0, then −1, then −2, then −3. (+1/0) lies 2.61 eV above the valence-band top and 2.28 eV below the conduction-band bottom. (0/−1) lies 3.45 eV above the valence-band top and 1.44 eV below the conduction-band bottom. (−1/−2) lies 4.36 eV above the valence-band top and 0.54 eV below the conduction-band bottom. (−2/−3) isn't settled, and came out 4.64 eV above the valence-band top and 0.26 eV below the conduction-band bottom.", "Counting from the valence-band top, the study from r²SCAN's energies, in the same gap, has (+1/0) at 2.89 eV; (0/−1) at 3.63 eV; (−1/−3) at 4.39 eV. Not all of that study's levels are settled.", "At a charge of +1, it has 6 O at 1.91 to 1.95 Å, where As had 6 O at 1.86 Å. At a charge of 0, with one unpaired electron and 83% of the atoms' spin on one Mo, it has 6 O at 1.91 to 2.05 Å, where As had 6 O at 1.86 Å. At a charge of −1, with two unpaired electrons and 90% of the atoms' spin on one Mo, it has 6 O at 2.01 to 2.08 Å, where As had 6 O at 1.86 Å. At a charge of −2, with three unpaired electrons and 90% of the atoms' spin on one Mo, it has 6 O at 2.10 to 2.15 Å, where As had 6 O at 1.86 Å. At a charge of −3, with two unpaired electrons and 89% of the atoms' spin on one Mo, it has 6 O at 2.00 to 2.12 Å, where As had 6 O at 1.86 Å.", "Where Mo has a partly filled d or f shell, its levels are less sure, since its structures and spins come from semilocal functionals, and a hybrid too can misplace such a shell. That near the conduction-band bottom, and at so high a charge, (−2/−3) may not lie in the gap at all, given the error of the correction for the cell's size.", "In the study in r²SCAN, the last electron at a charge of −2 is bound hardly more deeply, if at all, than one that traps itself in the perfect crystal, which gains 0.70 eV with its self-interaction avoided. So it may belong or pass to the host, and that charge may not be stable. HSE06 often makes so wide a gap too narrow, by a few tenths of an eV or, in the widest, by over 2 eV, so levels may lie further from one edge or both than is given, and one just inside the true gap may be missed."], "on_the_method": {"known_error": "Twenty donors' levels were 0.13 eV from measured ones on average, but the eight deeper than 0.1 eV were 0.3 off and the worst 1.2."}}, "run_times": {"this_property": ["Our DFT code, r²SCAN single point (12 atoms, 100 k-points): 17 s on 4 vCPUs (Intel Xeon).", "Our DFT code, HSE06 single point with band energies (12 atoms, 48 k-points, bands at 1 k-point): 2.2 min on 16 vCPUs (Intel Xeon).", "Our DFT code, r²SCAN single point with band energies (12 atoms, 192 k-points, bands at 4 k-points): 28 s on 4 vCPUs (Intel Xeon).", "Our DFT code, r²SCAN DFPT Γ-point phonons, permittivity and Born charges with their ground state (12 atoms, 100 k-points, further k-points of its own for the field's response): 37 s on 16 vCPUs (Intel Xeon).", "pydefect, finite-size charge corrections, 30 runs: 1 to 3 s each on 4 vCPUs (AMD EPYC), summing to 59 s.", "Its runs, timed or not, include those on the perfect crystal, and the semilocal search for the defect's structures."]}}